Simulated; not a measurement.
{"formula": "Ta3S4", "space_group": "C2/m", "property": "electric field gradients and quadrupole couplings", "method": {"name": "r²SCAN", "program": "dft", "known_error": "In our tests on 74 crystals, none a known magnet or with a U, 83 quadrupole couplings lay typically 10% from the measured ones, but small ones can be far off, and in four salts with nearly degenerate d orbitals Fe's Mössbauer splittings were mostly 1.6 to 3 times too large."}, "notes": ["The gradients are for atoms at rest. Vzz is the tensor's principal value of largest size. A coupling is the size of eQVzz/h, for the isotope's tabulated quadrupole moment Q (Stone, IAEA, INDC(NDS)-0833, 2021). A site's number counts its element's sites in the structure's order.", "Spin–orbit coupling is left out, which can move the gradients at and beside Ta. In our tests it moved some heavy elements' by next to nothing, and Bi's in Bi₂Se₃ by over half.", "The gradients are those of the magnetic state, whose order, uneven filling of the orbitals or slight distortion can give a site a gradient or an asymmetry that the structure's symmetry forbids. Where it makes a site's atoms differ, the largest is given. An NQR line leaves out the hyperfine field of that order, which would split it.", "The remaining notes are on the crystal's structure and ground state.", "The magnetic orders were compared without spin–orbit coupling, which is strong on Ta, and can change which is lowest."], "caution": "Some of these results are doubtful; see the notes after them.", "values": {"sites": {"Ta1": {"Vzz_1e21_V_per_m2": -8.56, "asymmetry": 0.14, "isotope": "181Ta", "quadrupole_coupling_size_MHz": 656, "highest_NQR_line_MHz": 140}, "Ta2": {"Vzz_1e21_V_per_m2": -3.13, "asymmetry": 0.01, "isotope": "181Ta", "quadrupole_coupling_size_MHz": 240, "highest_NQR_line_MHz": 51.4}, "S1": {"Vzz_1e21_V_per_m2": -2.23, "asymmetry": 0.48, "Vzz_axis": "along b", "isotope": "33S", "quadrupole_coupling_size_MHz": 3.75, "highest_NQR_line_MHz": 1.95}, "S2": {"Vzz_1e21_V_per_m2": 1.72, "asymmetry": 0.01, "Vzz_axis": "at 54° to its shortest bond (to Ta)", "isotope": "33S", "quadrupole_coupling_size_MHz": 2.89, "highest_NQR_line_MHz": 1.45}}}, "structure": {"cell": {"a": 13.498, "b": 3.268, "c": 6.051, "beta": 113.87}, "sites": [["Ta", "2a", 0, 0, 0], ["Ta", "4i", 0.2586, 0, 0.3195], ["S", "4i", 0.1053, 0, 0.4416], ["S", "4i", 0.3622, 0, 0.0263]], "relaxed_in": "r²SCAN", "starting_structure": "a calculated one from the Alexandria database"}, "ground_state": {"method": "r²SCAN", "program": "dft", "energy_above_hull_meV_per_atom": 85, "magnetic_order": "antiferromagnetic"}, "notes_on_the_results": {"notes": ["By Löwdin's projections, S1's p orbital along the axis of Vzz holds 1.50 electrons, and the two across it 1.48 each on average; S2's p orbital along the axis of Vzz holds 1.52 electrons, and the two across it 1.54 each on average. These counts move charge from anions to cations, so they compare only between sites with like neighbours, and to about 0.03 electron. In our tests an imbalance of under 0.2 electron followed the gradient poorly.", "At Ta1 and Ta2, a coarser mesh of k-points may change the gradient by up to a quarter, or by 0.04 × 10²¹ V/m² where it is small.", "The remaining notes are on the crystal's structure and ground state.", "Another structure of this formula, one built by analogy with a form of Nb₃S₄, in space group P6_3/m, lies 62 meV per atom below the crystal.", "Only some starts reach its moments, and DFT often gives such a metal moments that the real one lacks, so this one's may not be real."]}, "run_times": {"this_property": ["r²SCAN single point with electric field gradients, 2 runs (14 atoms, spin-polarised): 57 s (392 k-points) and 95 s (810 k-points) on 16 vCPUs (AMD EPYC).", "r²SCAN single point (14 atoms, 400 k-points, spin-polarised): 66 s on 16 vCPUs (AMD EPYC).", "Together these used 58 vCPU-minutes."]}}